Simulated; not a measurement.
{"formula": "Eu2Pt2In", "space_group": "C2/c", "property": "Bader charges", "method": {"name": "r²SCAN, with Bader's analysis of the density", "program": "our DFT code", "known_error": "In our tests on over 100 crystals, our DFT code's and VASP's mean charges of an element differed by 0.01 e in the median, and by about 0.3 e at most, in perchlorates, where our DFT code's match a calculation with all the electrons."}, "notes": ["A Bader charge is not an oxidation state: in a salt it's usually smaller, and in an alloy it also counts how the atoms share the space.", "Our own script averages the atoms' charges, and gives any maximum of the density on a bond between two like atoms of a non-metal or metalloid to those atoms.", "Electrons between the atoms, as in an electride, count as an atom's unless the density has a maximum there.", "The values leave out spin–orbit coupling.", "The remaining notes are on the crystal's structure and ground state.", "r²SCAN puts Eu's filled 4f levels too high, which narrows the gap of a compound of divalent Eu or closes it, and its volume can be 5% too small.", "r²SCAN can choose the wrong magnetic order in a metal."], "caution": "The crystal's structure or ground state is in some doubt; see the notes after the results.", "values": {"mean_charges_e": {"Eu": 1.31, "Pt": -1.3, "In": -0.02}, "mean_basin_volumes_Å3": {"Eu": 20.3, "Pt": 27.0, "In": 24.4}}, "structure": {"cell": {"a": 10.222, "b": 5.823, "c": 8.254, "beta": 104.33}, "sites": [["Eu", "8f", 0.1476, 0.148, 0.148], ["Pt", "8f", 0.1371, 0.3626, 0.5016], ["In", "4e", 0, 0.6507, 0.25]], "relaxed_in": "r²SCAN", "starting_structure": "a calculated one from the Materials Project"}, "ground_state": {"method": "r²SCAN", "program": "our DFT code", "energy_above_hull_meV_per_atom": 0, "magnetic_order": "ferromagnetic"}, "notes_on_the_results": {"notes": ["The remaining notes are on the crystal's structure and ground state.", "Learned potentials relaxed some other structures of this formula and put them higher, and DFT didn't calculate them, so one may still be lower.", "Spin–orbit coupling takes the ground state's density of states at the Fermi level from 0.65 to 1.02 per eV per atom. So large a change may come from a sharp peak, and is then unreliable."]}, "run_times": {"this_property": ["Our DFT code, r²SCAN single point with Bader charges (10 atoms, 400 k-points, spin-polarised): 78 s on 16 vCPUs (AMD EPYC)."]}}